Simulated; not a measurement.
{"formula": "RbCoCrTe3", "space_group": "P2_1/m", "property": "Bader charges", "method": {"name": "r²SCAN+rVV10, with Bader's analysis of the density", "program": "our DFT code", "known_error": "In our tests on over 100 crystals, our DFT code's and VASP's mean charges of an element differed by 0.01 e in the median, and by about 0.3 e at most, in perchlorates, where our DFT code's match a calculation with all the electrons."}, "notes": ["Sites are numbered by element in the order of the structure's list, and are given only where an element's atoms differ by 0.05 e or more.", "A Bader charge is not an oxidation state: in a salt it's usually smaller, and in an alloy it also counts how the atoms share the space.", "Our own script averages the atoms' charges, and gives any maximum of the density on a bond between two like atoms of a non-metal or metalloid to those atoms.", "Electrons between the atoms, as in an electride, count as an atom's unless the density has a maximum there.", "The values leave out spin–orbit coupling.", "The remaining notes are on the crystal's structure and ground state.", "r²SCAN+rVV10 can give a metal moments that are too large, or that the real one lacks, and can choose the wrong order.", "r²SCAN puts the magnetic metals Cr, Fe and Co too low in energy beside many of their compounds, so this crystal's energy above the hull may be too high."], "caution": "The crystal's structure or ground state is in some doubt; see the notes after the results.", "structure": {"cell": {"a": 9.527, "b": 3.979, "c": 10.66, "beta": 119.49}, "sites": [["Rb", "2e", 0.0249, 0.25, 0.2446], ["Co", "2e", 0.5073, 0.25, 0.5784], ["Cr", "2e", 0.481, 0.25, 0.1553], ["Te", "2e", 0.3311, 0.25, 0.8607], ["Te", "2e", 0.6823, 0.25, 0.4503], ["Te", "2e", 0.7217, 0.25, 0.8494]], "relaxed_in": "r²SCAN+rVV10", "starting_structure": "a calculated one from the Open Quantum Materials Database"}, "values": {"mean_charges_e": {"Rb": 0.78, "Co": 0.37, "Cr": 1.02, "Te": -0.72}, "charges_of_unlike_sites_e": {"Te1": -0.73, "Te2": -0.63, "Te3": -0.81}, "mean_basin_volumes_Å3": {"Rb": 28.8, "Co": 14.2, "Cr": 12.1, "Te": 39.6}}, "ground_state": {"method": "r²SCAN+rVV10", "program": "our DFT code", "energy_above_hull_meV_per_atom": 40, "magnetic_order": "ferrimagnetic", "kind_of_order_is_decided_in_this_method": false}, "notes_on_the_results": {"notes": ["The remaining notes are on the crystal's structure and ground state.", "The magnetic order is undecided, since the lowest states are too close to rank with confidence."]}, "run_times": {"this_property": ["Our DFT code, r²SCAN+rVV10 single point with Bader charges (12 atoms, 336 k-points, spin-polarised): 5.2 min on 16 vCPUs (Intel Xeon)."]}}